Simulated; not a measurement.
{"formula": "AgSe2", "space_group": "Pnnm", "property": "shifts of the vibrations at Γ with pressure", "method": {"name": "harmonic modes at Γ, from force constants by perturbation theory in r²SCAN, in cells with 2% less and more volume, with the shape and atoms relaxed", "program": "The DFT code, with our own scripts for the modes and their slopes", "known_error": "In our only test on a metal, Sb, the slope was nearly twice the measured one, while in 14 insulators without moments, half of 62 measured slopes, all under 10 cm⁻¹ per GPa, were met within 0.4."}, "notes": ["A Grüneisen parameter is −d ln ν/d ln V, and a slope is that times the frequency over the bulk modulus, both at zero pressure and 0 K.", "Under 50 cm⁻¹ neither a Grüneisen parameter nor a slope counts as a value, since a small error in the forces can change them much.", "In our tests, two codes' Grüneisen parameters differed by up to 0.15 for lines above 170 cm⁻¹, and mostly by up to 0.4 for those from 90 to 150, and none under 90 was compared. For a line near 90 cm⁻¹ that pressure softens fast, they were −5.9 and −4.4.", "In our tests on 20 non-magnetic metals in r²SCAN, 1.5 times the k-points along each axis changed the highest line's Grüneisen parameter by 3% or less in 18, and by 10 and 14% in the other two.", "The k-points can move a metal's low modes far: in our tests a denser mesh raised one by half in one metal, and made a large imaginary one real in another."], "caution": "Some of these results are doubtful; see the notes after them.", "values": {"highest_mode_slope_cm-1_per_GPa": 2.6, "highest_mode_gruneisen_parameter": 0.51, "least_gruneisen_parameter_of_modes_from_50_cm-1": 0.34, "modes": [{"frequency_cm-1": 40, "symmetry": "Au", "allowed_in": "neither Raman nor infrared", "gruneisen_parameter": null, "slope_cm-1_per_GPa": null, "kinetic_energy_and_motion": "Ag 52%, Se 48%"}, {"frequency_cm-1": 67, "symmetry": "B2u", "allowed_in": "infrared", "gruneisen_parameter": 0.4, "slope_cm-1_per_GPa": 0.4, "kinetic_energy_and_motion": "Ag 57%, Se 43%"}, {"frequency_cm-1": 79, "symmetry": "B3u", "allowed_in": "infrared", "gruneisen_parameter": 0.4, "slope_cm-1_per_GPa": 0.6, "kinetic_energy_and_motion": "Ag 72%, Se 28%"}, {"frequency_cm-1": 96, "symmetry": "B3g", "allowed_in": "Raman", "gruneisen_parameter": 0.7, "slope_cm-1_per_GPa": 1.1, "kinetic_energy_and_motion": "Se 100%; turns Se₂ groups"}, {"frequency_cm-1": 104, "symmetry": "B2g", "allowed_in": "Raman", "gruneisen_parameter": 0.8, "slope_cm-1_per_GPa": 1.4, "kinetic_energy_and_motion": "Se 100%; turns Se₂ groups"}, {"frequency_cm-1": 114, "symmetry": "B3u", "allowed_in": "infrared", "gruneisen_parameter": 2.1, "slope_cm-1_per_GPa": 4.2, "kinetic_energy_and_motion": "Ag 66%, Se 34%; stretches Ag–Se"}, {"frequency_cm-1": 114, "symmetry": "B2u", "allowed_in": "infrared", "gruneisen_parameter": 2.0, "slope_cm-1_per_GPa": 4.1, "kinetic_energy_and_motion": "Ag 66%, Se 34%"}, {"frequency_cm-1": 117, "symmetry": "Ag", "allowed_in": "Raman", "gruneisen_parameter": 1.9, "slope_cm-1_per_GPa": 3.8, "kinetic_energy_and_motion": "Se 100%; turns Se₂ groups"}, {"frequency_cm-1": 128, "symmetry": "B1u", "allowed_in": "infrared", "gruneisen_parameter": 2.1, "slope_cm-1_per_GPa": 4.8, "kinetic_energy_and_motion": "Ag 59%, Se 41%; stretches Ag–Se"}, {"frequency_cm-1": 135, "symmetry": "B2u", "allowed_in": "infrared", "gruneisen_parameter": 3.0, "slope_cm-1_per_GPa": 7.2, "kinetic_energy_and_motion": "Se 63%, Ag 37%; shifts Se₂ groups"}, {"frequency_cm-1": 137, "symmetry": "Au", "allowed_in": "neither Raman nor infrared", "gruneisen_parameter": 2.3, "slope_cm-1_per_GPa": 5.7, "kinetic_energy_and_motion": "Se 52%, Ag 48%; stretches Ag–Se"}, {"frequency_cm-1": 144, "symmetry": "B1g", "allowed_in": "Raman", "gruneisen_parameter": 1.8, "slope_cm-1_per_GPa": 4.5, "kinetic_energy_and_motion": "Se 100%; turns Se₂ groups"}, {"frequency_cm-1": 147, "symmetry": "B3u", "allowed_in": "infrared", "gruneisen_parameter": 2.6, "slope_cm-1_per_GPa": 6.9, "kinetic_energy_and_motion": "Se 78%, Ag 22%; shifts Se₂ groups"}, {"frequency_cm-1": 288, "symmetry": "Ag", "allowed_in": "Raman", "gruneisen_parameter": 0.34, "slope_cm-1_per_GPa": 1.8, "kinetic_energy_and_motion": "Se 100%; stretches Se–Se"}, {"frequency_cm-1": 289, "symmetry": "B1g", "allowed_in": "Raman", "gruneisen_parameter": 0.51, "slope_cm-1_per_GPa": 2.6, "kinetic_energy_and_motion": "Se 100%; stretches Se–Se"}], "bulk_modulus_GPa": 56, "percent_change_of_axes_for_1_percent_of_volume": {"a": 0.2, "b": 0.3, "c": 0.5}}, "structure": {"cell": {"a": 5.275, "b": 6.584, "c": 4.063}, "sites": [["Ag", "2a", 0, 0, 0], ["Se", "4g", 0.1737, 0.3933, 0]], "relaxed_in": "r²SCAN", "starting_structure": "a calculated one from the Alexandria database"}, "ground_state": {"method": "r²SCAN", "program": "dft", "energy_above_hull_meV_per_atom": 0, "magnetic_order": "none"}, "notes_on_the_results": {"notes": ["If it's really a metal, free electrons largely hide the infrared lines.", "A separate calculation of its harmonic spectrum, by frozen waves, found no imaginary mode at its own wavevectors."]}, "run_times": {"this_property": ["r²SCAN relaxation in a fixed cell, 6 runs (6 atoms, 630 k-points): from 8 s (1 step) to 18 s (3 steps) on 16 vCPUs (Intel Xeon), summing to 88 s.", "r²SCAN DFPT Γ-point phonons with their ground state, 3 runs (6 atoms, 630 k-points): 8.9 to 10 min each on 16 vCPUs (Intel Xeon), summing to 28 min.", "Together these used 7.9 vCPU-hours."]}}